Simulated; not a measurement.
{"title": "The residual resistivity of Ni3Si (L12) with vacancies on sites of Ni, 5.8 for each 100 of all its sites, which is 8% of its Ni sites", "composition, at.%": {"Si": 26.5, "Ni": 73.5}, "the perfect crystal": "Ni3Si (L12), Pm-3m (221)", "series": ["The residual resistivity of Ni3Si (L12) with vacancies on sites of Ni", "The residual resistivity of Ni3Si (L12) with defects, about 6 for each 100 of all the crystal's sites", "The residual resistivity of silicides with vacancies on sites of the other element, about 6 for each 100 of all the crystal's sites"], "method": "The Kubo–Greenwood formula, summed by our own script on the levels and velocities of plane-wave PAW DFT in VASP 6.6.1, in r²SCAN, PBEsol and LDA, all on structures that PBEsol relaxed at 400 eV on 2×2×2 k-points. Each method has one self-consistent run on each cell, on 8 other inequivalent k-points, at 400 eV, with a Gaussian smearing of 0.1 eV and the PBE PAW datasets Si and Ni. These cells have no spin, since PBEsol, begun with parallel moments, had kept none over 0.15 μB by the end of its relaxation, though its iterations can lose weak ones. A periodic cell conducts perfectly by itself, so each one's conductivity, as a mean over directions, was summed with an added scattering rate η of 0.1 to 0.5 eV (a Lorentzian's half width), and fitted to 1/(ρ + aη) + cη. The result is the cells' mean ρ, and the extrapolation is our own. The atoms are at rest, so it leaves out phonons, as well as grain boundaries, surfaces, spin–orbit coupling and localisation beyond the cell.", "structures found by": "Three supercells of different shapes each had 52 Si and 156 Ni sites. In each, 12 random Ni atoms were taken out. Each cell was shaken and relaxed on the learned potential PET-MAD, and PBEsol then relaxed its atoms and its cell. The disorder is frozen in, and wasn't annealed. We didn't calculate whether the crystal would hold so much, or would hold it in this form, so a real film may instead have other defects, clusters or a second phase.", "our tests": "We compared about 680 of our results with about 3 defects for each 100 sites, in PBEsol, with the dilute limit by another method and program, which they needn't match exactly. In hosts with ample carriers, about 530 defects with no spin gave a median of 0.99 times that limit, with four fifths between 0.78 and 1.22 times, and all between 0.3 and 2.5. Another 70 weak scatterers, whose limit is under 5 µΩ·cm, gave 0.8 to 2.3 times, and 34 that were run with spin 0.2 to 1.9. In semimetals and other hosts with few carriers, 46 gave 0.1 to 3.3 times. That leaves out the cases that we call unresolved and ten whose guests lay in another place, and no larger amount was compared. The functionals share these errors, so their spread is no bound on them.", "lab check": "This method narrowly passed its lab check on crystals. r²SCAN (or PBEsol, for three with moments) was off by a factor of 1.32 on average, where our limit for passing is 1.35, against the measured residual resistivities of 21 crystals with 2 to 26% of vacancies or solutes. It gave 0.6 to 1.3 times the measured value, but 3.5 times for one nitride whose perfect crystal is unstable. It put in the right order all ten pairs that differ only in amount, and whose measured values differ by over 20%. None had interstitials or exchanged atoms, and none was of NiAl, TiN, Ru, Mo, Rh or Ir.", "doubts": ["The perfect crystal should give zero, but gives 35 µΩ·cm in r²SCAN, 46 µΩ·cm in PBEsol and 48 µΩ·cm in LDA, as the fit can take low transitions between a crystal's own bands for scattering. This value may be too high by about as much.", "Some of these results are doubtful; see the notes after them."], "the methods' range, as % of their mean": 5, "the first cell": {"vectors, Å": [[-0.003, -10.36, -6.873], [-0.002, -6.906, 10.309], [-13.688, -0.004, -0.001]], "atoms, Å": [["Si", -10.24, -13.81, -0.01], ["Si", -10.3, -13.81, 3.46], ["Si", -10.28, -10.37, -3.44], ["Si", -10.25, -10.37, 0.01], ["Si", -10.28, -10.36, 3.44], ["Si", -10.32, -10.34, 6.88], ["Si", -10.28, -6.96, -3.5], ["Si", -10.29, -6.89, -0.03], ["Si", -10.24, -6.88, 3.44], ["Si", -10.27, -6.9, 6.89], ["Si", -10.29, -3.45, -0.01], ["Si", -10.23, -3.48, 3.47], ["Si", -10.29, -0.03, 0.01], ["Si", -6.84, -13.78, 0.08], ["Si", -6.83, -13.87, 3.43], ["Si", -6.84, -10.39, -3.46], ["Si", -6.86, -10.36, 0.01], ["Si", -6.84, -10.26, 3.49], ["Si", -6.86, -10.4, 6.84], ["Si", -6.86, -6.89, -3.49], ["Si", -6.84, -6.91, -0.03], ["Si", -6.84, -6.93, 3.44], ["Si", -6.85, -6.91, 6.9], ["Si", -6.83, -3.44, -0.02], ["Si", -6.84, -3.4, 3.4], ["Si", -6.83, -0.04, -0.01], ["Si", -3.48, -13.79, 0.01], ["Si", -3.41, -13.82, 3.45], ["Si", -3.42, -10.36, -3.44], ["Si", -3.45, -10.37, 0.03], ["Si", -3.42, -10.3, 3.49], ["Si", -3.4, -10.39, 6.87], ["Si", -3.41, -6.91, -3.47], ["Si", -3.44, -6.92, 0.0], ["Si", -3.46, -6.9, 3.45], ["Si", -3.42, -6.88, 6.89], ["Si", -3.41, -3.46, -0.06], ["Si", -3.46, -3.47, 3.46], ["Si", -3.39, -6.94, 10.28], ["Si", -13.69, -13.82, 0.0], ["Si", -13.68, -13.79, 3.43], ["Si", -0.02, -10.4, -3.43], ["Si", -13.69, -10.35, 0.0], ["Si", -13.67, -10.34, 3.45], ["Si", -13.64, -10.37, 6.85], ["Si", -13.69, -6.96, -3.47], ["Si", -13.66, -6.91, -0.02], ["Si", -13.68, -6.9, 3.44], ["Si", -13.68, -6.88, 6.85], ["Si", 0.0, -3.47, 0.02], ["Si", -0.02, -3.46, 3.45], ["Si", -0.02, -0.03, 0.01], ["Ni", -10.25, -12.08, 1.77], ["Ni", -8.51, -12.08, 0.04], ["Ni", -8.54, -13.77, 1.81], ["Ni", -10.33, -12.07, 5.23], ["Ni", -8.59, -13.79, 5.07], ["Ni", -10.31, -8.56, -1.74], ["Ni", -8.57, -8.64, -3.47], ["Ni", -8.58, -10.36, -1.76], ["Ni", -10.25, -8.63, 1.71], ["Ni", -8.55, -8.63, -0.01], ["Ni", -8.55, -10.38, 1.79], ["Ni", -10.3, -8.52, 5.16], ["Ni", -8.56, -8.61, 3.46], ["Ni", -8.61, -10.37, 5.11], ["Ni", -10.32, -8.64, 8.61], ["Ni", -8.6, -8.64, 6.88], ["Ni", -8.61, -3.48, -1.74], ["Ni", -10.4, -5.27, -1.88], ["Ni", -8.53, -12.09, 6.81], ["Ni", -8.57, -6.9, -1.75], ["Ni", -10.25, -5.17, 1.74], ["Ni", -8.62, -5.18, -0.03], ["Ni", -8.54, -6.9, 1.71], ["Ni", -10.22, -5.22, 5.16], ["Ni", -8.45, -5.17, 3.46], ["Ni", -8.46, -6.87, 5.19], ["Ni", -10.28, -15.54, 1.74], ["Ni", -8.5, -5.16, 6.89], ["Ni", -8.57, -6.92, 8.6], ["Ni", -10.26, -1.74, 1.77], ["Ni", -8.56, -1.75, 0.02], ["Ni", -8.55, -3.43, 1.76], ["Ni", -10.21, -12.12, -1.77], ["Ni", -8.44, -3.47, 5.15], ["Ni", -10.31, -8.67, -5.18], ["Ni", -8.57, -15.57, 3.45], ["Ni", -8.56, -10.41, -5.1], ["Ni", -6.77, -12.01, 2.0], ["Ni", -5.2, -12.04, 0.07], ["Ni", -5.11, -13.79, 1.77], ["Ni", -6.86, -12.08, 4.9], ["Ni", -5.14, -13.81, 5.1], ["Ni", -6.85, -8.64, -1.75], ["Ni", -5.13, -8.66, -3.46], ["Ni", -5.14, -10.36, -1.71], ["Ni", -6.81, -8.71, 1.73], ["Ni", -5.15, -8.67, 0.0], ["Ni", -6.82, -8.66, 5.25], ["Ni", -5.12, -8.65, 3.49], ["Ni", -5.13, -10.38, 5.15], ["Ni", -6.84, -8.66, 8.53], ["Ni", -5.13, -3.44, -1.81], ["Ni", -6.85, -5.17, -1.73], ["Ni", -5.16, -12.1, 6.81], ["Ni", -5.14, -6.91, -1.76], ["Ni", -6.84, -5.16, 1.66], ["Ni", -5.12, -5.18, -0.03], ["Ni", -5.16, -6.94, 1.73], ["Ni", -5.23, -5.17, 3.46], ["Ni", -5.21, -6.89, 5.21], ["Ni", -6.84, -15.55, 1.74], ["Ni", -5.19, -5.17, 6.87], ["Ni", -5.12, -6.95, 8.53], ["Ni", -6.8, -1.73, 1.72], ["Ni", -5.05, -1.74, -0.05], ["Ni", -5.05, -3.43, 1.69], ["Ni", -6.88, -12.05, -1.78], ["Ni", -5.08, -12.09, -3.46], ["Ni", -5.25, -13.82, -1.7], ["Ni", -6.84, -8.66, -5.16], ["Ni", -5.12, -15.57, 3.44], ["Ni", -5.04, -10.41, -5.18], ["Ni", -3.53, -11.97, 1.85], ["Ni", -1.76, -12.08, 0.03], ["Ni", -1.76, -13.78, 1.74], ["Ni", -3.44, -12.09, 5.07], ["Ni", -1.68, -12.06, 3.45], ["Ni", -1.64, -13.82, 5.14], ["Ni", -3.42, -8.64, -1.74], ["Ni", -1.63, -8.67, -3.48], ["Ni", -1.72, -10.37, -1.71], ["Ni", -3.47, -8.7, 1.73], ["Ni", -1.72, -8.63, 0.0], ["Ni", -1.71, -10.35, 1.74], ["Ni", -3.46, -8.62, 5.3], ["Ni", -1.75, -8.61, 3.46], ["Ni", -1.7, -10.34, 5.17], ["Ni", -3.38, -8.65, 8.48], ["Ni", -1.58, -8.63, 6.9], ["Ni", -1.58, -3.47, -1.73], ["Ni", -3.41, -5.18, -1.75], ["Ni", -1.71, -12.09, 6.86], ["Ni", -1.71, -6.92, -1.75], ["Ni", -3.44, -5.21, 1.72], ["Ni", -1.69, -5.2, -0.02], ["Ni", -1.72, -6.91, 1.72], ["Ni", -3.49, -5.16, 5.16], ["Ni", -1.73, -5.17, 3.44], ["Ni", -1.74, -6.89, 5.17], ["Ni", -3.42, -15.56, 1.74], ["Ni", -1.74, -5.16, 6.88], ["Ni", -1.64, -6.92, 8.59], ["Ni", -1.71, -1.75, -0.03], ["Ni", -1.81, -3.44, 1.7], ["Ni", -3.46, -12.1, -1.68], ["Ni", -1.81, -12.1, -3.45], ["Ni", -1.74, -13.81, -1.71], ["Ni", -3.38, -8.63, -5.17], ["Ni", -1.62, -15.55, 3.47], ["Ni", -1.74, -10.4, -5.17], ["Ni", -13.68, -12.09, 1.71], ["Ni", -11.95, -12.09, -0.01], ["Ni", -11.96, -13.81, 1.72], ["Ni", -13.63, -12.07, 5.23], ["Ni", -11.97, -12.08, 3.47], ["Ni", -12.02, -13.83, 5.2], ["Ni", -13.66, -8.59, -1.71], ["Ni", -12.04, -8.62, -3.45], ["Ni", -11.96, -10.35, -1.72], ["Ni", -13.69, -8.63, 1.73], ["Ni", -11.97, -8.61, -0.01], ["Ni", -11.97, -10.36, 1.73], ["Ni", -13.65, -8.56, 5.12], ["Ni", -11.95, -8.56, 3.43], ["Ni", -11.96, -10.3, 5.18], ["Ni", -12.04, -8.58, 6.89], ["Ni", -12.06, -3.45, -1.74], ["Ni", -13.57, -5.3, -1.83], ["Ni", -0.01, -5.17, 1.73], ["Ni", -11.96, -5.19, -0.03], ["Ni", -11.97, -6.89, 1.69], ["Ni", -13.68, -5.22, 5.16], ["Ni", -11.97, -5.24, 3.47], ["Ni", -0.01, -15.51, 1.69], ["Ni", -11.95, -5.24, 6.85], ["Ni", -12.05, -6.92, 8.61], ["Ni", -0.05, -1.76, 1.73], ["Ni", -12.06, -1.74, -0.01], ["Ni", -11.97, -3.47, 1.74], ["Ni", -0.01, -12.09, -1.7], ["Ni", -11.98, -12.1, -3.42], ["Ni", -11.96, -3.49, 5.16], ["Ni", -12.08, -15.54, 3.47], ["Ni", -12.06, -10.37, -5.15]]}, "notes_on_the_results": {"doubts": ["In r²SCAN, PBEsol and LDA a higher range of η moves the value by over 20%.", "The perfect crystal has few or slow carriers, which so few k-points sample poorly, so with few or weak defects the value may be off severalfold."]}, "run_times": ["relaxations with the learned potential PET-MAD, and not DFT, 4 runs (196 to 208 atoms): 22 to 47 s each on 4 vCPUs (AMD EPYC, Intel Xeon).", "PBEsol test for moments, in VASP, 4 runs (196 to 208 atoms): 1,850 to 2,931 s each on 32 vCPUs (AMD EPYC, Intel Xeon).", "PBEsol relaxation, in VASP, 4 runs (196 to 208 atoms): 561 to 3,099 s each on 32 vCPUs (AMD EPYC, Intel Xeon).", "r²SCAN single point with optical matrix elements, in VASP, 6 runs (196 to 208 atoms): 2,280 to 3,615 s each on 32 vCPUs (AMD EPYC).", "PBEsol single point with optical matrix elements, in VASP, 6 runs (196 to 208 atoms): 1,622 to 3,070 s each on 32 vCPUs (AMD EPYC, Intel Xeon).", "LDA single point with optical matrix elements, in VASP, 6 runs (196 to 208 atoms): 2,012 to 3,575 s each on 32 vCPUs (AMD EPYC)."]}